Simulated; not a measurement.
{"formula": "EuCrGeO5", "space_group": "Pbam", "property": "band gap", "method": {"name": "HSE06, without phonons or spin–orbit coupling", "program": "dft", "known_error": "In our tests on 44 magnetic insulators of 3d metals, HSE06 missed the measured gap, mostly an edge of absorption, by 0.7 eV on average, and was usually too wide."}, "notes": ["Whether the gap is direct is judged in the zone of the magnetic cell, which is twice as large as the crystal's primitive cell and folds its bands.", "HSE06 can hold up moments and open a false gap in a compound that is really a metal, as many with one d electron or a mixed valence are.", "HSE06 with spin–orbit coupling isn't set up here for magnets.", "Spin–orbit coupling, which is left out, splits a partly filled f shell, and may change this gap markedly.", "The remaining notes are on the crystal's structure and ground state.", "r²SCAN puts Eu's filled 4f levels too high, which narrows the gap of a compound of divalent Eu or closes it, and its volume can be 5% too small. It also binds trivalent Eu too weakly, by about 0.6 eV for each Eu atom beyond its usual error, in our test against measurement.", "r²SCAN+U can choose the wrong magnetic order, or give one to a crystal that really has none."], "caution": "The crystal's structure or ground state is in some doubt; see the notes after the results.", "values": {"band_gap_eV": 1.81, "gap_type": "direct", "least_direct_gap_eV": 1.81, "band_gap_with_spin_orbit_eV": null, "sizes_of_the_largest_moments_within_atomic_spheres_μB": {"Eu": 5.9, "Cr": 2.39}}, "structure": {"cell": {"a": 7.465, "b": 8.489, "c": 5.753}, "sites": [["Eu", "4g", 0.1477, 0.3272, 0], ["Cr", "4e", 0, 0, 0.255], ["Ge", "4h", 0.1123, 0.6429, 0.5], ["O", "4f", 0, 0.5, 0.2914], ["O", "4g", 0.1591, 0.0552, 0], ["O", "4h", 0.1643, 0.0736, 0.5], ["O", "8i", 0.1031, 0.7843, 0.2594]], "relaxed_in": "r²SCAN+U (U = 1 eV on Cr)", "starting_structure": "a measured one from the Crystallography Open Database"}, "ground_state": {"method": "r²SCAN+U", "program": "dft", "energy_above_hull_meV_per_atom": 0, "band_gap_eV": 0.2, "magnetic_order": "antiferromagnetic"}, "notes_on_the_results": {"notes": ["The remaining notes are on the crystal's structure and ground state.", "Its Eu has a moment of about 6 μB, which marks it as trivalent, or nearly so. The real trivalent ion has no moment in its ground state, since its orbital moment, which is left out here, cancels its spin. r²SCAN+U also puts its one empty majority-spin 4f level at or just above the Fermi level, which closes any real gap or makes it far too narrow."]}, "run_times": {"this_property": ["HSE06 single point with band energies, 2 runs (64 atoms, 8 k-points, spin-polarised): 1.7 min (bands at 5 k-points) and 1.7 min (bands at 4 k-points) on 32 vCPUs (AMD EPYC)."]}}